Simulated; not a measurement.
{"formula": "C11H12N2O3S", "space_group": "P-1", "property": "refractive index and optical absorption", "method": {"name": "r²SCAN+rVV10 by independent particles, moved to HSE06's gap, without excitons, local fields, phonons or spin–orbit coupling", "program": "dft", "known_error": "In our tests on three crystals of molecules or rare-gas atoms the refractive index was 6 to 9% too high, partly because their relaxed cells are denser than the measured ones."}, "notes": ["Local fields, which are strong in a molecule or a molecular ion, would lower the index most along its bonds, and can halve the birefringence, though they hardly changed a carbonate's.", "The onsets rest on HSE06's gap, which is too narrow in such crystals, and leave out excitons, which lower a real edge and so take back much of that error, or reverse it. In our two tests, that gap lay 0.3 and 0.4 eV above the measured edge of absorption.", "Coordinates of k are in the reciprocal axes of the conventional cell.", "The remaining notes are on the crystal's structure and ground state.", "In a crystal of molecules, the gap in r²SCAN+rVV10 was typically 35 to 45% narrower than by G₀W₀ in our tests."], "values": {"refractive_index_at_long_wavelengths": 1.81, "electronic_permittivity": 3.26, "refractive_index_at_589_nm": 1.86, "refractive_index_at_589_nm_by_polarisation": {"at 42° from a": 1.76, "at 44° from b": 1.79, "at 38° from c": 2.0}, "birefringence_at_long_wavelengths": 0.216, "birefringence_at_589_nm": 0.24, "abbe_number": 22, "onset_of_direct_absorption_at_1_per_μm_eV": 3.75, "onset_above_band_gap_eV": 0.09, "onset_of_direct_absorption_at_10_per_μm_eV": 4.25, "direct_absorption_at_589_nm_per_μm": 0, "efficiency_of_an_ideal_solar_cell_0.5_μm_thick_by_direct_absorption_percent": 0.3}, "structure": {"cell": {"a": 6.784, "b": 8.139, "c": 10.279, "alpha": 101, "beta": 101.89, "gamma": 100.49}, "sites": [["C", "2i", -0.0092, 0.3732, 0.1342], ["C", "2i", 0.0625, 0.0724, 0.8288], ["C", "2i", 0.1627, 0.565, 0.3498], ["C", "2i", 0.1884, 0.4306, 0.4122], ["C", "2i", 0.2023, 0.8837, 0.3666], ["C", "2i", 0.2377, 0.7353, 0.4273], ["C", "2i", 0.2592, 0.8897, 0.2296], ["C", "2i", 0.2872, 0.4635, 0.5507], ["C", "2i", 0.335, 0.7665, 0.5651], ["C", "2i", 0.361, 0.6318, 0.6277], ["C", "2i", 0.4696, 0.5431, 0.8329], ["H", "2i", 0.0802, 0.6169, 0.9681], ["H", "2i", 0.1254, 0.6996, 0.826], ["H", "2i", 0.1172, 0.3074, 0.1304], ["H", "2i", 0.1324, 0.2983, 0.3543], ["H", "2i", 0.213, 0.0183, 0.9995], ["H", "2i", 0.2951, 1.003, 0.439], ["H", "2i", 0.3083, 0.3567, 0.5961], ["H", "2i", 0.3141, 0.468, 0.8239], ["H", "2i", 0.3637, 0.0603, 0.8795], ["H", "2i", 0.3884, 0.8974, 0.6266], ["H", "2i", 0.4396, 0.5436, 0.2067], ["H", "2i", 0.4563, 0.3934, 0.0604], ["O", "2i", 0.0663, 0.545, 0.2157], ["O", "2i", 0.4285, 0.8692, 0.2141], ["O", "2i", 0.4606, 0.6783, 0.7635], ["N", "2i", 0.1142, 0.9272, 0.1348], ["N", "2i", 0.2294, 0.0531, 0.9102], ["S", "2i", 0.0666, 0.0984, 0.6642]], "relaxed_in": "r²SCAN+rVV10", "starting_structure": "a measured one from the Crystallography Open Database"}, "ground_state": {"method": "r²SCAN+rVV10", "program": "dft", "energy_above_hull_meV_per_atom": 222, "magnetic_order": "none"}, "notes_on_the_results": {"notes": ["Every transition is moved up by 0.82 eV, which makes the least direct gap 3.70 eV, as in HSE06. The band gap in HSE06 is 3.66 eV, and without phonons nothing is absorbed between the two.", "The transition across r²SCAN+rVV10's least direct gap, at a point near k = (0.29, −0.01, 0.05), is weak: its Kane energy 2|p|²/m is 0.02 eV, as a mean over polarisations. The first transition at that point whose mean Kane energy is 1 eV or more lies 1.68 eV higher.", "Some polarisation reaches 1 per μm at 3.71 eV, and each has done so by 4.34 eV. But they don't all reach it at once until 4.95 eV.", "Up to 11 eV, the mean ε₂, smoothed by 0.1 eV, has peaks of 1.5 at 4.4 eV, 6.4 at 5.7 eV, 2.2 at 6.5 eV and 1.3 at 7.9 eV.", "The remaining notes are on the crystal's structure and ground state.", "Its volume ends 5% smaller than in the measured structure from which it began. The calculation leaves out thermal and zero-point expansion."]}, "run_times": {"this_property": ["HSE06 single point with band energies (58 atoms, 24 k-points, bands at 7 k-points): 38 s on 32 vCPUs (AMD EPYC).", "r²SCAN+rVV10 single point with independent-particle optics (58 atoms, 45 k-points, 224 bands, k·p interpolation between the k-points): 52 s on 16 vCPUs (AMD EPYC).", "r²SCAN+rVV10 single point with independent-particle optics (58 atoms, 45 k-points, 1 k-point for the optics, 80 empty bands): 33 s on 16 vCPUs (AMD EPYC).", "Together these used 43 vCPU-minutes."]}}